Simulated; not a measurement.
{"formula": "RbAgCuCl5", "space_group": "C2/c", "property": "relaxed structure and formation energy", "method": {"name": "r²SCAN+U+rVV10 (U = 3 eV on Cu)", "program": "dft", "known_error": "On oxides, oxysalts and halides of mono- and divalent Cu in our tests, each left out of the fit of its elements' energies, it missed measured formation enthalpies by 0.02 eV per atom on average. Its competing phases and elements may have used any of our builds. Put on one zero, their energies agreed within 0.13 meV per atom in nine of ten, but about one magnetic run in fifty ended in another state."}, "notes": ["A learned potential took the relaxation's first steps, and DFT finished it. No distortion of lower symmetry was looked for, except any that an order of spins or orbitals brings, so the crystal may be unstable against one.", "The hull is built from a list of measured and predicted phases of these elements, in the same method. Most of those were relaxed by a learned potential and then loosely by DFT, which in a few left the potential's cell as it was.", "The energies of the metals with a U, and of O₂, F₂ and Cl₂, each have a shift that is fitted to measured formation enthalpies.", "A label such as Cl1 counts that element's sites, in the structure's order.", "The formation energy is relative to bcc Rb, fcc Ag, Cu's fitted energy and Cl₂'s fitted energy.", "Our list of phases has no other structure of this formula, so none was compared.", "Its gap is called direct or indirect in the zone of the magnetic cell, which is twice as large as the crystal's primitive cell and folds its bands.", "In our tests on five chlorides and bromides, the gap in r²SCAN with a U was up to 1.5 eV too narrow.", "r²SCAN+U+rVV10 can choose the wrong magnetic order, or give one to a crystal that really has none.", "Where Cu is beyond divalent, the gap and the moments can be false: r²SCAN with a U gave both to LaCuO₃, whose films are paramagnetic metals (Wang et al., arXiv:2504.07369, 2025)."], "caution": "Some of these results are doubtful; see the notes after them.", "values": {"formation_energy_eV_per_atom": -1.007, "energy_above_hull_meV_per_atom": 87, "band_gap_eV": 0.3, "gap_is_direct": false, "least_direct_gap_eV": 0.33, "density_g_per_cm3": 3.48, "volume_Å3_per_atom": 25.86, "magnetic_order": "antiferromagnetic", "kind_of_order_is_decided_in_this_method": true, "net_moment_μB_per_formula_unit": 0.0, "dimensions_of_bonding": 3, "is_polar": false, "nearest_neighbours_Å": {"Cu–Cl": 2.22, "Ag–Cl": 2.44, "Rb–Cl": 3.24}, "neighbours": {"Rb": "9 Cl (7 at 3.24 to 3.34 and 2 at 3.85 Å)", "Ag": "6 Cl (2 at 2.44, 2 at 2.47 and 2 at 2.95 Å) [AgCl₆ octahedron, uneven bonds, angles 82 to 98°]", "Cu": "4 Cl (2 at 2.22 and 2 at 2.29 Å) [CuCl₄, with angles of 96, 98 and 139°]", "Cl1": "2 Ag at 2.44 Å (139° apart) and 1 Rb at 3.34 Å", "Cl2": "1 Cu at 2.22 Å, 1 Ag at 2.95 Å and 2 Rb at 3.24 and 3.25 Å", "Cl3": "1 Cu at 2.29 Å, 1 Ag at 2.47 Å (Cu–Cl–Ag 125°) and 2 Rb at 3.26 and 3.85 Å"}, "lowest_mixture_of_other_formulas": [{"formula": "RbAgCl3", "space_group": "Pm-3m", "share_of_atoms": 0.625, "formation_energy_eV_per_atom": -1.298, "structure_is_from": "the Materials Project"}, {"formula": "CuCl2", "space_group": "C2/m", "share_of_atoms": 0.375, "formation_energy_eV_per_atom": -0.754, "structure_is_from": "the Materials Project"}], "energy_above_that_mixture_meV_per_atom": 87}, "structure": {"cell": {"a": 7.555, "b": 12.791, "c": 9.14, "beta": 110.46}, "sites": [["Rb", "4e", 0, 0.3288, 0.25], ["Ag", "4a", 0, 0, 0], ["Cu", "4e", 0, 0.6636, 0.25], ["Cl", "4e", 0, 0.0676, 0.25], ["Cl", "8f", 0.0538, 0.2231, 0.5867], ["Cl", "8f", 0.1638, 0.4542, 0.9362]], "relaxed_in": "r²SCAN+U+rVV10 (U = 3 eV on Cu)", "before_relaxation": {"source": "a calculated one from the Alexandria database", "space_group": "C2/c", "cell": {"a": 7.763, "b": 13.175, "c": 9.356, "beta": 111.15}, "sites": [["Rb", "4e", 0, 0.3247, 0.25], ["Ag", "4a", 0, 0, 0], ["Cu", "4e", 0, 0.6603, 0.25], ["Cl", "4e", 0, 0.0644, 0.25], ["Cl", "8f", 0.0445, 0.2274, 0.5885], ["Cl", "8f", 0.1623, 0.454, 0.9282]]}}, "notes_on_the_results": {"notes": ["Through its 6 Cl, Ag shares corners with 2 Ag (Ag–Cl–Ag 139°) and 4 Cu. Through its 4 Cl, Cu shares corners with 4 Ag. That count leaves out Rb.", "Occupations of the d shells' natural orbitals, out of 1 for each spin, with U = 3 eV on Cu: Cu, majority 1.00 × 3, 0.99, 0.98 and minority 1.00 × 3, 0.99, 0.49.", "The electrons with a U may settle in several states, and this is the lowest that a search found in this cell."]}, "run_times": {"relaxation_and_ground_state": ["The learned potential PET-MAD, first guess at the structure, which DFT may not use (16 atoms): 16 s on 4 vCPUs (AMD EPYC).", "r²SCAN+U+rVV10 single point, 19 runs (spin-polarised): from 7 s (16 atoms, 4×4×4 k-mesh, light settings) to 2.8 min (32 atoms, 120 k-points) on 16 vCPUs, summing to 10 min.", "r²SCAN+U+rVV10 single point (16 atoms, 48 k-points, light settings): 17 s on 4 vCPUs (Intel Xeon).", "r²SCAN+U+rVV10 search for the lowest filling of the orbitals (16 atoms, 8 k-points, spin-polarised, light settings): 62 s on 4 vCPUs (Intel Xeon).", "r²SCAN+U+rVV10 search for the lowest filling of the orbitals (32 atoms, 4 k-points, spin-polarised, light settings): 27 s on 16 vCPUs (Intel Xeon).", "r²SCAN+U+rVV10 relaxation (16 atoms, 100 k-points, spin-polarised, 6 steps): 49 s on 16 vCPUs (Intel Xeon).", "r²SCAN+U+rVV10 single point with band energies, 4 runs (32 atoms, 120 k-points, spin-polarised): from 53 s (bands at 30 k-points) to 3.7 min (bands at 15 k-points) on 16 vCPUs, summing to 9.6 min.", "Together these used 5.7 vCPU-hours."]}}